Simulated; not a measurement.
{"formula": "MgNH", "space_group": "P6/m", "property": "surface energy and band edges", "of": {"face": "(2 1 -3 0)", "terminations": ["half a plane of H, with N at 0.52 Å, MgH (out of MgH2) at 1.14 Å, half a plane of H at 1.37 Å, NH at 1.63 Å, Mg at 1.75 Å, NH at 2.00 Å, Mg2N (out of Mg3N) at 2.43 Å, Mg3N at 2.64 Å, N at 2.89 Å, N (out of NH) at 3.11 Å and Mg at 3.34 Å beneath it as cut", "H (out of NH), with Mg (out of Mg3N) at 0.58 Å, N at 0.88 Å, half a plane of H at 1.77 Å, H (out of MgH2) at 1.91 Å, Mg at 2.16 Å, N at 2.29 Å, 2 N at 2.42 Å, Mg at 2.68 Å, MgH2 at 2.92 Å, half a plane of H at 3.14 Å and NH at 3.40 Å beneath it as cut"]}, "method": {"name": "r²SCAN on a slab", "program": "dft"}, "notes": ["The cut isn't flat, but goes round some atoms.", "The cut breaks 5.3 Mg–N (2.09 to 2.10 Å) bonds per nm², for the two new faces together.", "The slab's two sides differ, so its energy and stress are their means, and any pair of numbers is in the order of the terminations.", "The slab is bare and stoichiometric. A learned potential (PET-OMat) chose its cut and starting positions, from which r²SCAN relaxed it, with its middle held.", "The remaining notes are on the crystal's structure and ground state.", "A real form can lie above another if it is made at high pressure or temperature. DFT can also misrank two forms, as r²SCAN puts rutile above anatase, and hcp Co above bcc.", "The gap in r²SCAN is typically 20 to 30% too narrow, by our tests."], "caution": "Some of these results are doubtful; see the notes after them.", "values": {"mean_surface_energy_J_per_m2": null, "ionisation_energy_eV": null, "electron_affinity_eV": null}, "structure": {"cell": {"a": 11.551, "c": 3.683}, "sites": [["Mg", "6j", 0.0709, 0.4269, 0], ["Mg", "6k", 0.1342, 0.7181, 0.5], ["N", "6j", 0.1376, 0.632, 0], ["N", "6k", 0.0756, 0.3459, 0.5], ["H", "6j", 0.2377, 0.6649, 0], ["H", "6k", 0.0571, 0.2493, 0.5]], "relaxed_in": "r²SCAN", "starting_structure": "a measured one from the Crystallography Open Database", "slab": {"atoms": 180, "thickness_A": 18.9, "surface_cell": {"a": 3.68, "b": 30.56, "gamma": 90.0}}}, "ground_state": {"method": "r²SCAN", "program": "dft", "energy_above_hull_meV_per_atom": 6, "magnetic_order": "none"}, "notes_on_the_results": {"notes": ["More than 3.5 Å below the face, neighbouring atoms move 0.6 Å against each other as the slab relaxes, so it may no longer be a piece of this crystal. So its figures are unreliable, and none is given as a value.", "The remaining notes are on the crystal's structure and ground state.", "The crystal lies 6 meV per atom above another structure of this formula, one from our own calculations in space group Pnma."], "on_the_method": {"known_error": "None applies, since it gives no value."}}, "run_times": {"this_property": ["The learned potential PET-OMat, first guess at the structure, which DFT may not use (36 atoms): 18 s on 4 vCPUs (AMD EPYC).", "The learned potential PET-OMat, screening and relaxations of candidate slabs, 4 runs: from 2.1 min (at most 128 atoms, 1 face) to 15 min (at most 200 atoms, 3 faces) on 16 vCPUs (AMD EPYC), summing to 32 min.", "r²SCAN relaxation in a fixed cell, 7 runs (cell with vacuum): from 18 s (72 atoms, 10 k-points, 4 steps) to 12 min (180 atoms, 20 k-points, 8 steps) on 16 vCPUs, summing to 17 min.", "r²SCAN single point, 11 runs: from 12 s (72 atoms, 6 k-points, cell with vacuum) to 5.2 min (180 atoms, 30 k-points, cell with vacuum) on 16 vCPUs, summing to 18 min.", "r²SCAN single point, 3 runs (36 atoms): from 11 s (42 k-points) to 14 s (30 k-points) on 4 vCPUs (AMD EPYC), summing to 38 s.", "r²SCAN single point with band energies, 3 runs (cell with vacuum): from 56 s (108 atoms, 12 k-points, bands at 21 k-points) to 11 min (180 atoms, 30 k-points, bands at 15 k-points) on 16 vCPUs, summing to 14 min.", "r²SCAN single point with band energies (36 atoms, 24 k-points, bands at 1 k-point): 10 s on 4 vCPUs (AMD EPYC).", "HSE06 single point with band energies (36 atoms, 24 k-points, bands at 4 k-points): 38 s on 16 vCPUs (AMD EPYC).", "HSE06 single point, 2 runs (72 atoms, cell with vacuum): 58 s (4 k-points) and 74 s (8 k-points) on 16 vCPUs (AMD EPYC).", "Together these used 22 vCPU-hours.", "These runs were for 3 cuts of its faces together."]}}